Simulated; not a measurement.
{"formula": "LaNi5", "space_group": "P6/mmm", "property": "the elastic constants, and the bulk, shear and Young's moduli", "method": {"name": "small strains, starting from the crystal as relaxed in r²SCAN+D3", "program": "our DFT code", "run_in": "r²SCAN+D3", "as_run": ["Our DFT code strained the relaxed crystal, in r²SCAN+D3."], "in_general": "The cell is strained slightly along each independent direction, its atoms are relaxed, and the elastic constants are read from the stresses, in the ground state's own method and magnetic order. The moduli are Hill's means for a dense polycrystal at 0 K. They say how a perfect crystal gives at first, and nothing of when it yields or breaks. Our DFT code, VASP or ABINIT gives the forces and stresses, and our own scripts fit the constants to them. Outside our DFT code they also relax the atoms, and they correct VASP's stress for its cutoff."}, "notes": ["Our DFT code strained the relaxed crystal, in r²SCAN+D3."], "values": {"bulk_modulus_in_GPa": 153, "shear_modulus_in_GPa": 66, "Young's_modulus_in_GPa": 173}, "structure": {"cell": {"a": 4.929, "c": 3.92}, "sites": [["La", "1a", 0, 0, 0], ["Ni", "2c", "1/3", "2/3", 0], ["Ni", "3g", 0.5, 0, 0.5]], "relaxed_in": "r²SCAN+D3", "starting_structure": "a measured one from the Crystallography Open Database"}, "notes_on_the_results": {"notes": ["Elastic constants in GPa (atoms relaxed under strains of about 2%, x along a and y in the plane of a and b): C₁₁ = 225, C₁₂ = 118, C₁₃ = 99.9, C₃₃ = 293, C₄₄ = 69.6.", "A polycrystal, by Hill's mean: bulk modulus 153 GPa, shear modulus 65.8 GPa, Young's modulus 173 GPa, Poisson's ratio 0.31."]}, "run_times": {"this_calculation": ["Our DFT code, r²SCAN+D3 relaxation in a fixed cell for the elastic constants, 5 runs (6 atoms, 3,332 k-points, spin-polarised): from 24 s (1 step) to 5.0 min (3 steps) on 16 vCPUs, summing to 12 min."]}}